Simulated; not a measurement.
{"formula": "C4H9FNO3P", "space_group": "P2_12_12_1", "property": "electric field gradients and quadrupole couplings", "method": {"name": "r²SCAN+rVV10", "program": "dft", "known_error": "In our tests on 74 crystals, 83 quadrupole couplings of various elements lay typically 10% from the measured ones, and within 25% four times in five, though small ones can be far off."}, "notes": ["The gradients are for atoms at rest. Vzz is the tensor's principal value of largest size. A coupling is the size of eQVzz/h, for the isotope's tabulated quadrupole moment Q (Stone, IAEA, INDC(NDS)-0833, 2021). A site's number counts its element's sites in the structure's order.", "Our tests had no ²H, and no ¹⁴N in a molecule. Where water or a CH₃, NH₃ or NH₄ group turns, a measured coupling is an average, and can be far smaller.", "The remaining notes are on the crystal's structure and ground state.", "In a crystal of molecules, the gap in r²SCAN+rVV10 was typically 35 to 45% narrower than by G₀W₀ in our tests."], "caution": "Some of these results are doubtful; see the notes after them.", "structure": {"cell": {"a": 6.713, "b": 8.546, "c": 10.969}, "sites": [["C", "4a", 0.0019, 0.0546, 0.4995], ["C", "4a", 0.0387, 0.4586, 0.2628], ["C", "4a", 0.179, 0.5944, 0.0775], ["C", "4a", 0.2191, 0.4813, 0.182], ["H", "4a", -0.004, 0.5699, 0.304], ["H", "4a", 0.0322, 0.1493, 0.5637], ["H", "4a", 0.0718, 0.3754, 0.3351], ["H", "4a", 0.0724, 0.6567, 0.592], ["H", "4a", 0.1568, 0.7104, 0.1172], ["H", "4a", 0.1893, 0.749, 0.7101], ["H", "4a", 0.1609, 0.471, 0.7379], ["H", "4a", 0.1984, 0.2713, 0.0756], ["H", "4a", 0.1905, 0.3977, 0.5183], ["P", "4a", 0.2222, 0.0075, 0.4076], ["O", "4a", 0.1248, 0.8932, 0.3059], ["O", "4a", 0.1357, 0.0914, 0.9792], ["O", "4a", 0.2046, 0.8442, 0.8506], ["N", "4a", 0.2083, 0.6733, 0.6367], ["F", "4a", 0.0458, 0.4205, 0.9294]], "relaxed_in": "r²SCAN+rVV10", "starting_structure": "a measured one from the Crystallography Open Database"}, "values": {"sites": {"C1": {"Vzz_1e21_V_per_m2": 6.01, "asymmetry": 0.17}, "C2": {"Vzz_1e21_V_per_m2": 4.6, "asymmetry": 0.26}, "C3": {"Vzz_1e21_V_per_m2": -0.84, "asymmetry": 0.86}, "C4": {"Vzz_1e21_V_per_m2": 3.43, "asymmetry": 0.25}, "H1": {"Vzz_1e21_V_per_m2": 2.67, "asymmetry": 0.08, "isotope": "2H", "quadrupole_coupling_size_MHz": 0.185, "highest_NQR_line_MHz": 0.142}, "H2": {"Vzz_1e21_V_per_m2": 2.63, "asymmetry": 0.11, "isotope": "2H", "quadrupole_coupling_size_MHz": 0.182, "highest_NQR_line_MHz": 0.141}, "H3": {"Vzz_1e21_V_per_m2": 2.69, "asymmetry": 0.09, "isotope": "2H", "quadrupole_coupling_size_MHz": 0.186, "highest_NQR_line_MHz": 0.144}, "H4": {"Vzz_1e21_V_per_m2": 2.26, "asymmetry": 0.04, "isotope": "2H", "quadrupole_coupling_size_MHz": 0.156, "highest_NQR_line_MHz": 0.118}, "H5": {"Vzz_1e21_V_per_m2": 2.73, "asymmetry": 0.02, "isotope": "2H", "quadrupole_coupling_size_MHz": 0.189, "highest_NQR_line_MHz": 0.142}, "H6": {"Vzz_1e21_V_per_m2": 2.41, "asymmetry": 0.04, "isotope": "2H", "quadrupole_coupling_size_MHz": 0.167, "highest_NQR_line_MHz": 0.127}, "H7": {"Vzz_1e21_V_per_m2": 2.59, "asymmetry": 0.07, "isotope": "2H", "quadrupole_coupling_size_MHz": 0.179, "highest_NQR_line_MHz": 0.137}, "H8": {"Vzz_1e21_V_per_m2": 2.81, "asymmetry": 0.01, "isotope": "2H", "quadrupole_coupling_size_MHz": 0.194, "highest_NQR_line_MHz": 0.146}, "H9": {"Vzz_1e21_V_per_m2": 2.72, "asymmetry": 0.02, "isotope": "2H", "quadrupole_coupling_size_MHz": 0.188, "highest_NQR_line_MHz": 0.142}, "P": {"Vzz_1e21_V_per_m2": 5.62, "asymmetry": 0.51}, "O1": {"Vzz_1e21_V_per_m2": 15.2, "asymmetry": 0.68, "isotope": "17O", "quadrupole_coupling_size_MHz": 9.41, "highest_NQR_line_MHz": 2.62}, "O2": {"Vzz_1e21_V_per_m2": 7.43, "asymmetry": 0.3, "isotope": "17O", "quadrupole_coupling_size_MHz": 4.6, "highest_NQR_line_MHz": 1.36}, "O3": {"Vzz_1e21_V_per_m2": 7.12, "asymmetry": 0.05, "isotope": "17O", "quadrupole_coupling_size_MHz": 4.41, "highest_NQR_line_MHz": 1.32}, "N": {"Vzz_1e21_V_per_m2": 2.68, "asymmetry": 0.3, "Vzz_axis": "towards a neighbouring C", "isotope": "14N", "quadrupole_coupling_size_MHz": 1.32, "highest_NQR_line_MHz": 1.09}, "F": {"Vzz_1e21_V_per_m2": 27.8, "asymmetry": 0.02}}}, "ground_state": {"method": "r²SCAN+rVV10", "program": "dft", "energy_above_hull_meV_per_atom": 175, "magnetic_order": "none"}, "notes_on_the_results": {"notes": ["By Löwdin's projections, N's p orbital along the axis of Vzz holds 1.26 electrons, and the two across it 1.42 each on average. These counts move charge from anions to cations, so they compare only between sites with like neighbours, and to about 0.03 electron. In our tests an imbalance of under 0.2 electron followed the gradient poorly.", "Where the asymmetry is near 1, Vzz's sign and axis say little."]}, "run_times": {"this_property": ["r²SCAN+rVV10 single point with electric field gradients (76 atoms, 72 k-points): 59 s on 16 vCPUs (Intel Xeon).", "r²SCAN+rVV10 single point (76 atoms, 72 k-points): 37 s on 16 vCPUs (AMD EPYC).", "Together these used 26 vCPU-minutes."]}}